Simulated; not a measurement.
{"formula": "Ba2SrHf2O7", "space_group": "I4/mmm", "property": "infrared spectrum", "method": {"name": "r²SCAN, from the harmonic vibrations at Γ and the Born charges", "program": "dft", "known_error": "In our tests of r²SCAN on 200 measured infrared and Raman lines of 41 crystals, half of the frequencies were within 1.6% and nine in ten within 7%, soft ones worst, but no intensity was compared with a measurement."}, "notes": ["By symmetry, the optical modes are 4A1g + B1g + 5Eg, seen in Raman spectra alone; 5A2u + 6Eu, seen in infrared spectra alone; and B2u, seen in neither.", "Only a few kinds of bond are examined in naming a mode's motion, so it may also stretch others.", "The lines are at their harmonic, transverse frequencies. Stability away from Γ wasn't calculated. Intensities are areas, averaged over directions and for a mole of the formula as it's written. A relative one has the largest as 100, and is null where symmetry forbids the line. Brackets give the direction of the field that is absorbed. Only the main shares of the kinetic energy are given.", "The values leave out spin–orbit coupling.", "The remaining notes are on the crystal's structure and ground state.", "The gap in r²SCAN is typically 20 to 30% too narrow, by our tests."], "caution": "Some of these results are doubtful; see the notes after them.", "values": {"infrared_active_lines": 11, "strongest_line_cm-1": 560, "its_intensity_km_per_mol": 2917, "total_intensity_km_per_mol": 12509, "highest_polar_longitudinal_frequency_cm-1": 771, "lines": [{"frequency_cm-1": 39, "symmetry": "Eu (⊥ c)", "relative_intensity": 27, "raman_active": false, "kinetic_energy": "Sr 81%"}, {"frequency_cm-1": 60, "symmetry": "Eg", "relative_intensity": null, "raman_active": true, "kinetic_energy": "Ba 47%, Hf 43%"}, {"frequency_cm-1": 96, "symmetry": "Eu (⊥ c)", "relative_intensity": 30, "raman_active": false, "kinetic_energy": "Ba 61%, Hf 20%, O 19%"}, {"frequency_cm-1": 108, "symmetry": "Eg", "relative_intensity": null, "raman_active": true, "kinetic_energy": "Ba 51%, Hf 34%"}, {"frequency_cm-1": 112, "symmetry": "A2u (∥ c)", "relative_intensity": 17, "raman_active": false, "kinetic_energy": "Sr 38%, Hf 24%, Ba 21%"}, {"frequency_cm-1": 131, "symmetry": "A1g", "relative_intensity": null, "raman_active": true, "kinetic_energy": "Ba 77%, Hf 16%"}, {"frequency_cm-1": 148, "symmetry": "A2u (∥ c)", "relative_intensity": 0, "raman_active": false, "kinetic_energy": "Sr 50%, Ba 44%"}, {"frequency_cm-1": 159, "symmetry": "A1g", "relative_intensity": null, "raman_active": true, "kinetic_energy": "Hf 69%, Ba 22%"}, {"frequency_cm-1": 168, "symmetry": "Eu (⊥ c)", "relative_intensity": 31, "raman_active": false, "kinetic_energy": "O 83%"}, {"frequency_cm-1": 199, "symmetry": "Eg", "relative_intensity": null, "raman_active": true, "kinetic_energy": "O 78%, Hf 21%"}, {"frequency_cm-1": 202, "symmetry": "Eu (⊥ c)", "relative_intensity": 97, "raman_active": false, "kinetic_energy": "O 77%, Hf 20%"}, {"frequency_cm-1": 210, "symmetry": "Eg", "relative_intensity": null, "raman_active": true, "kinetic_energy": "O 99%"}, {"frequency_cm-1": 222, "symmetry": "B2u", "relative_intensity": null, "raman_active": false, "kinetic_energy": "O 100%"}, {"frequency_cm-1": 236, "symmetry": "Eu (⊥ c)", "relative_intensity": 0, "raman_active": false, "kinetic_energy": "O 96%"}, {"frequency_cm-1": 238, "symmetry": "B1g", "relative_intensity": null, "raman_active": true, "kinetic_energy": "O 100%"}, {"frequency_cm-1": 258, "symmetry": "A2u (∥ c)", "relative_intensity": 81, "raman_active": false, "kinetic_energy": "O 70%, Hf 29%"}, {"frequency_cm-1": 399, "symmetry": "A1g", "relative_intensity": null, "raman_active": true, "kinetic_energy": "O 89%"}, {"frequency_cm-1": 469, "symmetry": "A2u (∥ c)", "relative_intensity": 34, "raman_active": false, "kinetic_energy": "O 99%", "motion": "stretches Hf–O"}, {"frequency_cm-1": 537, "symmetry": "A1g", "relative_intensity": null, "raman_active": true, "kinetic_energy": "O 94%", "motion": "stretches Hf–O"}, {"frequency_cm-1": 553, "symmetry": "Eg", "relative_intensity": null, "raman_active": true, "kinetic_energy": "O 99%", "motion": "stretches Hf–O"}, {"frequency_cm-1": 560, "symmetry": "Eu (⊥ c)", "relative_intensity": 100, "raman_active": false, "kinetic_energy": "O 99%", "motion": "stretches Hf–O"}, {"frequency_cm-1": 741, "symmetry": "A2u (∥ c)", "relative_intensity": 11, "raman_active": false, "kinetic_energy": "O 99%", "motion": "stretches Hf–O"}]}, "structure": {"cell": {"a": 4.145, "c": 21.689}, "sites": [["Ba", "4e", 0, 0, 0.1856], ["Sr", "2a", 0, 0, 0], ["Hf", "4e", 0, 0, 0.4048], ["O", "2b", 0, 0, 0.5], ["O", "4e", 0, 0, 0.3082], ["O", "8g", 0, 0.5, 0.093]], "relaxed_in": "r²SCAN", "starting_structure": "a calculated one from the Alexandria database"}, "ground_state": {"method": "r²SCAN", "program": "dft", "energy_above_hull_meV_per_atom": 36, "magnetic_order": "none"}, "notes_on_the_results": {"notes": ["The second strongest line, at 202 cm⁻¹, is 97% as strong as the strongest, so a small error could make them change places.", "The Born charges, as means over directions and each element's atoms, are 2.67 for Ba, 2.57 for Sr, 5.54 for Hf and −2.71 for O. A line's dipole needn't follow from the mean Born charges, since their principal values run from −4.60 to −1.82 for O."]}, "run_times": {"this_property": ["r²SCAN DFPT Γ-point phonons, permittivity and Born charges with their ground state (12 atoms, 64 k-points, further k-points of its own for the field's response): 40 s on 16 vCPUs (Intel Xeon)."]}}